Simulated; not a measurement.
{"formula": "MgPt", "space_group": "P4/mmm", "property": "plasma frequency and Fermi velocity", "method": {"name": "r²SCAN", "program": "The DFT code and BoltzTraP2 26.3.1", "known_error": "In our tests on 28 metals, its plasma frequencies missed the measured ones by 13% in the median and were mostly too high, most of all in the magnets Fe and FeSn, at 1.7 and 2.6 times the measured."}, "notes": ["BoltzTraP2 interpolated the bands from 546 irreducible k-points. The sums over the Fermi surface are at 300 K, without spin–orbit coupling. The plasma frequency is Drude's, unscreened. All electrons are taken to have one mean free path λ, which isn't calculated. Correlations that make electrons heavier are left out."], "values": {"plasma_frequency_eV": 7.4, "rms_fermi_velocity_1e5_m_per_s": 13.0, "resistivity_times_mean_free_path_1e-16_ohm_m2": 11.9, "lowest_plasma_frequency_eV": 7.01, "highest_plasma_frequency_eV": 8.14, "resistivity_times_mean_free_path_along_best_axis_1e-16_ohm_m2": 9.47, "resistivity_times_mean_free_path_along_worst_axis_1e-16_ohm_m2": 13.6}, "structure": {"cell": {"a": 2.975, "c": 3.492}, "sites": [["Mg", "1a", 0, 0, 0], ["Pt", "1d", 0.5, 0.5, 0.5]], "relaxed_in": "r²SCAN", "starting_structure": "a calculated one from the Open Quantum Materials Database"}, "ground_state": {"method": "r²SCAN", "program": "dft", "energy_above_hull_meV_per_atom": 0, "magnetic_order": "none"}, "notes_on_the_results": {"notes": ["The plasma frequency is 7.01 eV in the ab plane and 8.14 along c, with a root mean square of 7.40. On their own k-mesh, these sums have 0.19 states per eV and atom at the Fermi level.", "The resistivity times λ is 13.6 × 10⁻¹⁶ Ω m² in the ab plane and 9.47 along c, with a harmonic mean of 11.9."]}, "run_times": {"this_property": ["r²SCAN single point with band energies, 3 runs (2 atoms, 1,372 k-points): from 7 s (bands at 546 k-points) to 9 s (bands at 210 k-points) on 4 vCPUs (AMD EPYC), summing to 24 s.", "BoltzTraP2, band interpolation and Boltzmann transport, 2 runs (2 atoms, 3 bands): 6 s (210 irreducible k-points) and 6 s (546 irreducible k-points) on 4 vCPUs (Intel Xeon).", "Together these used 2.4 vCPU-minutes."]}}